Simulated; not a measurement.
{"fragment": "W(CH3)6", "formula": "WC6H18", "covered_by": "Si*, 18 in the cell, or 14.5 a nm²", "face": "tetragonal WSi₂(112)", "about": "Part of a network of reactions for the thermal atomic layer deposition of WSi2 on itself. The slab was cut from the crystal at rev-vdW-DF2's lattice (a = 3.226, c = 7.858 Å), and is 8.4 Å thick, with its lowest 57% of atoms held and Si outermost. In rev-vdW-DF2 it had the lowest surface energy of 19 endings of 9 low-index faces that aren't polar, each in its smallest cell, at chemical potentials midway between those of the film's equilibria with its two neighbouring solids. In rev-vdW-DF2's tests of this slab with Cl, CO and an adatom, a finer k-mesh than the energies' moved an energy of adsorption by up to 0.005 eV (0.3%), a wider cell (where the site was the same) by 0.04 eV (2.4%), and more held layers by 0.09 eV (5.5%), where the percentages are of those energies' mean size. Its outer atoms shift off their symmetric places, in patterns that lie within 0.02 eV a cell of one another. The film is taken to be this form of the crystal, though it may grow in another, or be amorphous.", "method": "Plane-wave PAW DFT in our DFT code. rev-vdW-DF2 made the structures and vibrations, from starts that learned potentials proposed, and r²SCAN+rVV10, optB88-vdW and RPBE are single points on those structures. optB88-vdW is close kin to rev-vdW-DF2, so their agreement shows little. RPBE has no dispersion, so it binds large fragments too weakly, to the slab and to each other. A star marks what is adsorbed. Energies are electronic, with no zero-point energy unless they say so. PET-MAD ran with D3 dispersion. The slab is W24Si60, with its lowest 48 atoms held, in a cell of 1.24 nm² by 30 Å, with a dipole correction. Its k-mesh is 2×2 shifted for structures and 3×3 for energies, which are extrapolated from a Gaussian smearing of 0.2 eV. Each energy had a search for lower electronic states. rev-vdW-DF2's also tested for a magnet, and the other methods have spin only where it found one. In a bond or a structure the slab's atoms are marked (s) and the layer's (l), and z is from the slab's highest atom under the layer alone. Atoms count as bonded within 1.22 times the sum of their covalent radii plus 0.1 Å, and hollows of different stacking aren't told apart. Wavenumbers are with the slab held still, so by the reduced mass the stretch of a bond to one of its atoms is too low, by up to about half where that atom is much the lighter. The layer is held still too, so the stretch of a heavy atom's bond to one of its light atoms can be several times too low. The layer serves as the surface. Its atoms stay near their places in the lowest arrangement found in which all touch the slab, and none of the slab's moves by over about 1.8 Å. Each energy is taken against that layer alone. Whatever the equation names is added to the whole layer. Whether such a layer would form, or last at a process's temperature, isn't tested here.", "the_layer_alone_in_rev-vdW-DF2": {"copies_by_their_bonds": {"Si to 1 Si": 7, "Si to 2 Si and 1 W": 6, "Si to 2 Si": 2, "Si to 1 Si and 1 W": 1, "Si to 3 Si and 1 W": 1, "Si to 3 Si": 1}, "contacts_of_bonding_length_between_copies": {"Si–Si": 27}, "it_rebuilds_the_face": "It moves atoms of the slab by up to about 1.4 Å."}, "known_errors": ["Against 9 binding energies of H, O and small molecules on Ru, Rh and Ir, derived from measurements, the mean absolute error was 0.33 eV (29% of the mean size) in rev-vdW-DF2, 0.49 (43%) in r²SCAN+rVV10, 0.33 (29%) in optB88-vdW and 0.29 (25%) in RPBE. In rev-vdW-DF2, all of them were too strong. RPBE's error is mostly that of NH₃ and two alkanes, which it binds too weakly or not at all. In rev-vdW-DF2, 7 differences between them of over 0.2 eV (0.61 on average) were 25% off, and 100% had the right sign. So rev-vdW-DF2 missed our pass mark (0.2 eV and 25%, with differences under 50% off and 85% right in sign). Trends between faces are barely tested. No measured case had a halogen, a precursor or a large ligand, or was on Mo or a compound.", "In all 26 whole reactions that were checked against tabulated enthalpies (of metal halides, carbonyls and RuO₄), all four methods put the way from the gaseous precursor to the film too far uphill, by a mean 1.6 to 1.9 eV a molecule (47% to 57% of the mean size). Their spread doesn't show this error, and how it's shared among the steps is unknown.", "That check is of clean faces. Among spectators only two values were checked, water's binding among O on Ru and CO's barrier to burning among O on Rh (with 0.44 of a layer, against the measured 0.5), and the mean absolute error was 0.18 eV (20% of the mean size) in rev-vdW-DF2, 0.33 (37%) in r²SCAN+rVV10, 0.18 (21%) in optB88-vdW and 0.27 (30%) in RPBE. These are too few for a pass.", "A lower arrangement may exist. A fragment that is no step's reactant has seldom had such a start.", "Of 161 random states and tops on covered faces, a search twice as long from another seed found one lower by over 0.1 eV for 29 (18%), by 1.12 eV at most, and only a higher one for 25. It found one for 1 of the 2 that had none.", "In 14 random cases with no spin in the narrower cells, VASP's r²SCAN+rVV10 gave the saddles' heights over their two ends within 0.008 eV of this program's on average (1.0% of their mean size), and 0.04 eV at worst."], "search": "The learned potential PET-MAD relaxed 112 starts, and then 96 changes to the lowest. The starts brought the free molecule down onto the layer, so a lower form may lie behind a barrier. Another learned potential relaxed the lowest again, with more starts. DFT relaxed 5 of the proposed structures.", "reaction": "W(CH3)6(g) → W(CH3)6*", "its_energy_eV": {"covered": {"rev-vdW-DF2": -0.69, "r²SCAN+rVV10": -0.68, "optB88-vdW": -0.79, "RPBE": 0.89, "range": "1.68 eV, 220% of their mean size (0.11 eV without RPBE)", "signs": "differ, but only by RPBE's"}, "clean": {"rev-vdW-DF2": -0.59, "r²SCAN+rVV10": -0.6, "optB88-vdW": -0.73, "RPBE": 0.37}}, "rise_from_the_clean_face_eV": {"rev-vdW-DF2": -0.1, "r²SCAN+rVV10": -0.08, "optB88-vdW": -0.06, "RPBE": 0.51, "range": "0.61 eV, 325% of their mean size (0.04 eV without RPBE)", "signs": "differ, but only by RPBE's"}, "in_rev-vdW-DF2": {"bonded": "W to 1 Si", "bonded_on_the_clean_face": "no bond to the slab", "bonds_to_the_slab_Å": {"W1–Si(l)": [2.73]}, "own_bonds_Å": {"W1–C2": 2.17, "W1–C6": 2.17, "W1–C10": 2.24, "W1–C14": 2.16, "W1–C18": 2.17, "W1–C22": 2.26}, "bader_charge_e": -0.33, "bader_charges_e": {"W1": 1.93, "C2": -0.38, "C6": -0.36, "C10": -0.3, "C14": -0.3, "C18": -0.36, "C22": -0.3}, "work_function_eV": {"the_layer_alone": 4.77, "with_it": 4.92}, "wavenumbers_cm-1": "30 40 59 69 94 132 135 142 194 217 227 250 256 269 277 287 296 312 331 357 369 416 428 453 463 481 522 547 570 631 642 652 670 689 722 726 757 763 768 1143 1156 1159 1168 1172 1202 1352 1359 1364 1371 1381 1383 1390 1392 1395 1400 1413 1417 2871 2884 2889 2891 2915 2925 2942 2950 2952 2958 2967 2985 2991 3000 3000 3004 3010 3039", "structure_Å": "W1 0.00 0.00 4.96; C2 -0.29 -2.11 4.51; H3 -0.88 -2.48 3.66; H4 -0.81 -2.44 5.43; H5 0.70 -2.60 4.49; C6 0.89 -0.82 6.76; H7 1.36 -0.02 7.36; H8 0.15 -1.32 7.40; H9 1.67 -1.55 6.51; C10 -0.06 2.13 4.28; H11 0.42 2.63 5.15; H12 0.55 2.39 3.40; H13 -1.07 2.56 4.17; C14 -1.17 1.02 6.46; H15 -1.92 1.74 6.11; H16 -0.45 1.54 7.13; H17 -1.67 0.24 7.05; C18 2.08 0.47 4.54; H19 2.43 1.05 5.41; H20 2.34 1.05 3.64; H21 2.65 -0.47 4.54; C22 -2.13 -0.04 4.20; H23 -2.35 -0.58 3.27; H24 -2.62 -0.61 5.01; H25 -2.60 0.95 4.15; Si(l) 0.09 -0.35 2.25"}, "notes": ["W(CH3)6* is bound differently on the clean face (no bond to the slab), so the two faces' values are of unlike states."], "notes_on_the_results": {"doubts": ["In rev-vdW-DF2 3 of 5 starts of W(CH3)6* didn't stay as they were. The lowest of those moved an atom of the surface by 1.7 Å, 0.19 eV above the given state."]}, "run_times": ["a search for a fragment's layers with the learned potential PET-MAD (113 atoms): 3,032 s on 16 vCPUs (AMD EPYC).", "anneals by molecular dynamics, and relaxations with a learned potential, and not DFT (102 atoms): 103 s on one shared H100.", "relaxations with a learned potential, and not DFT, 2 runs (102 to 127 atoms): 2 to 29 s each on one shared H100.", "rev-vdW-DF2 relaxation of a slab in our DFT code, 9 runs (102 to 127 atoms): 54 to 1,356 s each on 16 vCPUs (AMD EPYC, Intel Xeon).", "rev-vdW-DF2 single point on a slab in our DFT code, with a search for lower electronic states, 5 runs (102 to 127 atoms): 35 to 673 s each on 16 vCPUs (AMD EPYC, Intel Xeon).", "a search for a fragment's poses with the learned potential PET-MAD (127 atoms): 1,169 s on 16 vCPUs (AMD EPYC).", "r²SCAN+rVV10 single point on a slab in our DFT code, with a search for lower electronic states, 2 runs (102 to 127 atoms): 143 to 217 s each on 16 vCPUs (AMD EPYC).", "optB88-vdW single point on a slab in our DFT code, with a search for lower electronic states, 2 runs (102 to 127 atoms): 56 to 178 s each on 16 vCPUs (AMD EPYC, Intel Xeon).", "RPBE single point on a slab in our DFT code, with a search for lower electronic states, 2 runs (102 to 127 atoms): 34 to 45 s each on 16 vCPUs (AMD EPYC).", "rev-vdW-DF2 force constants of an adsorbate by finite differences in our DFT code, 5 runs (127 atoms): 424 to 2,166 s each on 16 vCPUs (AMD EPYC, Intel Xeon)."]}